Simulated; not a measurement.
{"formula": "Mn2P3", "space_group": "C2/m", "property": "plasma frequency and Fermi velocity", "method": {"name": "r²SCAN", "program": "The DFT code and BoltzTraP2 26.3.1", "known_error": "In our tests on 28 metals, its plasma frequencies missed the measured ones by 13% in the median and were mostly too high, most of all in the magnets Fe and FeSn, at 1.7 and 2.6 times the measured."}, "notes": ["BoltzTraP2 interpolated the bands from 8465 irreducible k-points. The sums over the Fermi surface are at 300 K, without spin–orbit coupling. The plasma frequency is Drude's, unscreened. All electrons are taken to have one mean free path λ, which isn't calculated. Correlations that make electrons heavier are left out.", "These are the figures of the magnetic order that is given, and can change much with that order.", "The remaining notes are on the crystal's structure and ground state.", "r²SCAN can give a metal moments that are too large, or that the real one lacks, and can choose the wrong order."], "caution": "Some of these results are doubtful; see the notes after them.", "structure": {"cell": {"a": 11.453, "b": 3.336, "c": 8.407, "beta": 122.47}, "sites": [["Mn", "4i", 0.1399, 0, 0.3583], ["Mn", "4i", 0.2462, 0, 0.1331], ["P", "4i", 0.0992, 0, 0.8197], ["P", "4i", 0.3813, 0, 0.4642], ["P", "4i", 0.396, 0, 0.8681]], "relaxed_in": "r²SCAN", "starting_structure": "a calculated one from the Alexandria database"}, "values": {"plasma_frequency_eV": 1.03, "rms_fermi_velocity_1e5_m_per_s": 1.65, "resistivity_times_mean_free_path_1e-16_ohm_m2": 86.4, "lowest_plasma_frequency_eV": 0.89, "highest_plasma_frequency_eV": 1.15, "resistivity_times_mean_free_path_along_best_axis_1e-16_ohm_m2": 69.2, "resistivity_times_mean_free_path_along_worst_axis_1e-16_ohm_m2": 103}, "ground_state": {"method": "r²SCAN", "program": "dft", "energy_above_hull_meV_per_atom": 66, "magnetic_order": "antiferromagnetic"}, "notes_on_the_results": {"notes": ["The plasma frequency is 1.15 eV along b, 1.03 along c and 0.89 normal to the bc plane, with a root mean square of 1.03. On their own k-mesh, these sums have 0.20 states per eV and atom at the Fermi level.", "The resistivity times λ is 69.2 × 10⁻¹⁶ Ω m² along b, 95.1 at 13° from c and 103 at 13° from the normal to the bc plane, with a harmonic mean of 86.4.", "In this method it has few carriers, whose number rests on a slight overlap of the bands, so these figures are only rough."]}, "run_times": {"this_property": ["r²SCAN single point with band energies, 22 runs (10 atoms, 735 k-points, spin-polarised): from 28 s (bands at 148 k-points) to 60 s (bands at 846 k-points) on 16 vCPUs (AMD EPYC), summing to 18 min.", "BoltzTraP2, band interpolation and Boltzmann transport, 4 runs (10 atoms, 8 bands): from 5 s (148 irreducible k-points) to 70 s (3,120 irreducible k-points) on 4 vCPUs (AMD EPYC), summing to 91 s.", "BoltzTraP2, band interpolation and Boltzmann transport (10 atoms, 8 bands, 8,465 irreducible k-points): 5.9 min on 32 vCPUs (AMD EPYC).", "Together these used 8.0 vCPU-hours."]}}